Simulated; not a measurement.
{"material": "amorphous C₄₂Si₄₂N₁₆ at 2.716 g/cm³", "nominal_atomic_percent": {"C": 42.0, "N": 16.0, "Si": 42.0}, "how_its_cells_were_made": "Learned potentials (NEPs) cooled 6 melts of about 100 atoms (starting temperature 3700 to 4400 K) at 8.2 to 39 K/ps, at the stated density. Of several coolings of each, the amorphous one of lowest energy was annealed by the learned potential PET-MAD. The amorphous ones were 6 from NEP89. VASP, in r²SCAN+rVV10 without spin, then relaxed each glass's atoms at 0 K. Springs hindered gas molecules from forming while it was hot. The density is an input. So fast a quench leaves far more dangling bonds than a real film has, and the composition may really crystallise or unmix.", "cell": "Number 3 of 6. One cell's values scatter about the glass's.", "atoms_in_the_cell": {"C": 42, "N": 16, "Si": 42}, "structure": {"method": "A learned potential's quench, last relaxed in r²SCAN+rVV10 by our DFT code.", "cubic_cell_side_angstrom": 10.527, "positions_angstrom": {"C": [[3.39, 9.08, 1.54], [3.37, 2.69, 8.21], [1.89, 0.86, 3.42], [2.61, 8.96, 4.75], [7.16, 10.08, 5.64], [6.67, 5.85, 6.06], [9.53, 5.84, 0.73], [3.92, 10.22, 8.67], [10.35, 9.53, 4.8], [4.05, 7.42, 9.74], [8.8, 8.65, 10.4], [5.25, 7.36, 3.56], [4.32, 4.86, 4.55], [1.21, 7.68, 10.34], [1.15, 3.74, 1.95], [5.05, 1.93, 10.08], [1.86, 4.54, 6.75], [9.51, 9.1, 5.9], [2.25, 5.27, 8.21], [5.03, 4.86, 9.12], [6.49, 0.48, 6.41], [6.5, 5.16, 0.77], [9.2, 6.2, 7.15], [10.05, 0.93, 1.93], [10.44, 3.15, 4.57], [3.9, 6.85, 6.49], [5.55, 4.52, 1.57], [8.18, 9.26, 6.23], [4.7, 3.64, 5.24], [7.22, 6.16, 9.19], [6.3, 5.34, 9.84], [7.79, 9.29, 2.82], [1.56, 1.46, 10.42], [1.36, 6.08, 4.36], [3.91, 9.96, 7.31], [7.77, 8.61, 7.52], [0.69, 0.39, 0.76], [0.45, 8.56, 2.44], [0.48, 2.11, 9.45], [4.93, 0.12, 3.96], [9.99, 6.71, 8.26], [3.9, 2.4, 5.28]], "N": [[6.07, 9.65, 0.19], [3.14, 6.07, 1.88], [9.49, 5.59, 6.01], [8.11, 1.4, 3.83], [1.51, 8.07, 7.36], [7.67, 0.72, 9.17], [8.74, 3.59, 1.77], [1.37, 1.16, 6.52], [10.17, 9.96, 8.51], [3.8, 2.34, 2.03], [7.73, 3.65, 5.19], [9.06, 1.67, 6.85], [6.55, 2.94, 7.61], [7.92, 6.02, 3.32], [10.27, 3.09, 9.83], [6.81, 1.68, 1.39]], "Si": [[4.46, 9.09, 10.2], [0.34, 7.01, 1.34], [7.41, 6.81, 7.46], [2.47, 2.66, 6.62], [6.91, 0.05, 3.88], [3.63, 1.49, 3.53], [5.2, 6.47, 5.23], [1.44, 0.04, 5.04], [2.8, 5.62, 5.51], [0.01, 1.14, 7.69], [3.09, 4.13, 9.44], [7.01, 7.54, 2.93], [8.38, 1.92, 2.14], [6.36, 3.93, 6.19], [7.34, 8.77, 1.04], [8.3, 9.61, 8.9], [1.27, 6.81, 8.63], [10.16, 4.0, 0.82], [8.11, 5.22, 1.75], [4.02, 6.25, 8.33], [7.48, 1.47, 7.61], [1.05, 8.04, 4.18], [6.46, 0.81, 10.43], [0.09, 9.35, 10.27], [4.74, 0.67, 5.85], [4.58, 5.64, 2.79], [2.96, 7.43, 0.67], [3.02, 8.46, 6.52], [5.17, 3.09, 8.62], [1.61, 5.51, 2.54], [0.61, 2.27, 3.1], [2.45, 2.91, 0.95], [3.39, 1.29, 9.38], [10.34, 8.49, 7.43], [5.31, 2.7, 1.23], [8.04, 5.32, 4.93], [4.11, 8.99, 3.4], [8.87, 6.8, 9.83], [8.9, 2.37, 5.13], [9.63, 9.79, 3.02], [0.43, 4.72, 5.41], [1.77, 9.96, 2.0]]}}, "density": {"method": "It's an input.", "g_per_cm3": 2.72}, "pressure": {"method": "The static pressure at that density, in r²SCAN+rVV10 by our DFT code.", "known_error": "It was within 1.5 GPa of VASP's in 19 films. It depends on the quench, and isn't a prediction of a deposited film's stress.", "gpa": -8.4}, "thermal_conductivity": {"method": "Calculated by the harmonic theory of Allen and Feldman, in r²SCAN+rVV10 without spin, by our plane-wave PAW DFT code. That relaxed the cell's atoms again at its volume, to 0.003 eV/Å, and found its force constants by perturbation theory, at 500 eV and the k-point (¼, ¼, ¼). They were interpolated to 4×4×4 wavevectors. The long-ranged forces of the Born charges are left out in this cell, where the filled and empty levels at that k-point, which may be a defect's, lie within 0.5 eV, and the levels there are smeared by 0.05 eV. A mode's diffusivity sums its couplings to the others by the heat flux, and we gave that sum's delta function a Gaussian's standard deviation of 1.8 meV, which is four spacings of the lower half of the modes. The modes have Bose–Einstein statistics, and the structure is frozen at every temperature. Anharmonicity, the long free paths of sound waves, any electrons' heat and a film's interfaces are left out.", "known_error": "It failed its check, and can read far too low. For 17 films of silicon nitride, silicon and carbon at room temperature, it gave a median 0.7 of the measured value, and 0.4 to 1.0 for eight in ten. It told them apart no better than one constant does. Hydrogenated silicon came out at a third of the measured value, and a bulk diamond-like carbon at under a tenth. Three carbon films read 0.8 to 1.5 at room temperature, and 0.4 to 0.9 at 100 K.", "cautions": ["Some of these results are doubtful; see the notes after them."], "at_300_k_w_per_m_k": 1.36, "along_x_y_and_z_at_300_k_w_per_m_k": [1.35, 1.32, 1.42], "by_temperature_w_per_m_k": {"100 K": 0.541, "150 K": 0.861, "200 K": 1.09, "250 K": 1.25, "300 K": 1.36, "400 K": 1.5, "500 K": 1.57, "600 K": 1.62}, "notes_on_the_results": {"cautions": ["In this cell, halving or doubling the Gaussian changes the value at 300 K by 15%.", "In this cell, halving or doubling the Gaussian changes the value at 100 K by 31%."]}}, "run_times": ["r²SCAN+rVV10 relaxation, perturbation theory and Allen–Feldman sums in our DFT code (100 atoms): 477 s on 16 vCPUs (AMD EPYC)."]}